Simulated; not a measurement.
{"formula": "CuMnO2", "space_group": "C2/m", "property": "core-level binding energy in X-ray photoemission", "of": {"line": "O 1s"}, "method": {"name": "r²SCAN+U (U = 1.7 eV on Mn) without the valence electrons' spin–orbit coupling, with a core electron taken out of one atom in a supercell of 64 atoms, and the valence electrons relaxed (ΔSCF)", "program": "dft", "known_error": "We have set no line with a U against a measurement. Without one, r²SCAN's own energies in crystals with a gap were usually too high, by up to 1.3 eV for a 1s line and 3.8 for others."}, "notes": ["The spins were started in the crystal's antiferromagnetic order.", "Counted from the valence band's top, an energy tells as much of that top as of the atom's charge, and a spectrum that is counted from the Fermi level would lie higher.", "The energies are the calculation's own, with no measured line to set their scale. In the supercell, the DFT code's search for a lower state of the electrons was off. Satellites, vibrations and surfaces are left out.", "The remaining notes are on the crystal's structure and ground state.", "In our tests on oxides, the gap in r²SCAN with a U missed measured ones by 0.5 eV on average, and was about as often too wide as too narrow.", "r²SCAN+U can choose the wrong magnetic order, or give one to a crystal that really has none."], "caution": "The crystal's structure or ground state is in some doubt; see the notes after the results.", "values": {"binding_energy_from_the_valence_band_top_eV": 529.67, "counted_from": "the valence band's top"}, "structure": {"cell": {"a": 5.617, "b": 2.895, "c": 5.87, "beta": 103.99}, "sites": [["Cu", "2a", 0, 0, 0], ["Mn", "2d", 0, 0.5, 0.5], ["O", "4i", 0.0937, 0, 0.3197]], "relaxed_in": "r²SCAN+U (U = 1.7 eV on Mn)", "starting_structure": "a calculated one from the Materials Project"}, "ground_state": {"method": "r²SCAN+U", "program": "dft", "energy_above_hull_meV_per_atom": 0, "magnetic_order": "antiferromagnetic"}, "notes_on_the_results": {"notes": ["The same calculation in plain r²SCAN gives 529.79 eV.", "The hole leaves the supercell charged. The DFT code adds 0.25 eV for its periodic images, with the electrons' permittivity of 6.8 to 11.4 that it gives in PBEsol+U.", "The remaining notes are on the crystal's structure and ground state.", "In its magnetic order, a distortion strains the crystal by up to 0.3%, which is averaged out in the structure that is given."]}, "run_times": {"this_property": ["r²SCAN+U single point (8 atoms, 96 k-points, spin-polarised): 13 s on 4 vCPUs (AMD EPYC).", "PBEsol+U DFPT permittivity and Born charges with their ground state (8 atoms, 330 k-points, further k-points of its own for the field's response, spin-polarised): 61 s on 16 vCPUs (AMD EPYC).", "pydefect, image-charge correction: 2 s on 4 vCPUs (AMD EPYC).", "r²SCAN+U ΔSCF core-level binding energy from a ground state and a core-hole run (64 atoms, 12 k-points, spin-polarised): 5.9 min on 16 vCPUs (AMD EPYC).", "r²SCAN single point (8 atoms, 96 k-points, spin-polarised): 23 s on 4 vCPUs (AMD EPYC).", "r²SCAN ΔSCF core-level binding energy from a ground state and a core-hole run (64 atoms, 12 k-points, spin-polarised): 6.0 min on 16 vCPUs (AMD EPYC).", "Together these used 3.5 vCPU-hours."]}}